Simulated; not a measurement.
{"formula": "La4MgCo", "space_group": "F-43m", "property": "relaxed structure and formation energy", "method": {"name": "r²SCAN", "program": "dft", "known_error": "On alloys and other crystals with few anions or none in our tests, it missed measured formation enthalpies by 0.05 eV per atom and volumes by 1.5% on average. Its competing phases and elements may have used one too. Put on one zero, their energies agreed within 0.13 meV per atom in nine of ten, but about one magnetic run in fifty ended in another state."}, "notes": ["A learned potential took the relaxation's first steps, and DFT finished it. No distortion of lower symmetry was looked for, except any that an order of spins or orbitals brings, so the crystal may be unstable against one.", "The hull is built from a list of measured and predicted phases of these elements, in the same method. Most of those were relaxed by a learned potential and then loosely by DFT, which in a few left the potential's cell as it was.", "In our tests the cohesive energies of 22 transition metals missed by 0.4 eV per atom on average, and a compound carries its elements' errors in proportion.", "The states at the Fermi level are averaged over about 0.1 eV.", "A label such as La1 counts that element's sites, in the structure's order.", "The formation energy is relative to double hcp La, hcp Mg and ferromagnetic fcc Co (lower in r²SCAN than its usual form).", "Our list of phases has no other structure of this formula, so none was compared.", "r²SCAN puts the magnetic metals Cr, Fe and Co too low in energy beside many of their compounds, so one that has been made can seem unstable, most of all where that element is among its competing phases. In our tests, the formation energies of CoSb, Co₂P, Zr₂Co, HfCo₂, FeGe, FeSi and Cr₃Si lay about 0.1 to 0.2 eV per atom above measured ones, but those of Pt's alloys with Cr or Fe (CrPt₃, FePt, FePt₃ and Fe₃Pt) lay about as far below."], "structure": {"cell": {"a": 14.185}, "sites": [["La", "16e", 0.0933, 0.0933, 0.0933], ["La", "24f", 0.3089, 0, 0], ["La", "24g", 0.5624, 0.25, 0.25], ["Mg", "16e", 0.3275, 0.3275, 0.3275], ["Co", "16e", 0.8898, 0.8898, 0.8898]], "relaxed_in": "r²SCAN", "before_relaxation": {"source": "a calculated one from the Materials Project", "space_group": "F-43m", "cell": {"a": 14.179}, "sites": [["La", "16e", 0.0934, 0.0934, 0.0934], ["La", "24f", 0.3093, 0, 0], ["La", "24g", 0.5623, 0.25, 0.25], ["Mg", "16e", 0.3279, 0.3279, 0.3279], ["Co", "16e", 0.8901, 0.8901, 0.8901]]}}, "values": {"formation_energy_eV_per_atom": -0.058, "energy_above_hull_meV_per_atom": 19, "cohesive_energy_eV_per_atom": 3.75, "band_gap_eV": 0.0, "states_at_fermi_level_per_eV_per_atom": 0.93, "unenhanced_sommerfeld_coefficient_mJ_per_K2_per_mol_of_atoms": 2.2, "density_g_per_cm3": 5.95, "volume_Å3_per_atom": 29.73, "magnetic_order": "none", "list_of_orders": [{"order": "another order (0.4 μB on only 1/4 of the Co)", "energy_meV_per_magnetic_atom": -1.0}, {"order": "no moments", "energy_meV_per_magnetic_atom": 0}], "dimensions_of_bonding": 3, "is_polar": false, "nearest_neighbours_Å": {"La–Co": 2.89, "Mg–Mg": 3.11, "La–Mg": 3.47}, "neighbours": {"La1": "3 Co at 2.91 Å, 9 La (3 at 3.59, 3 at 3.74 and 3 at 3.84 Å) and 3 Mg at 3.68 Å", "La2": "2 Mg at 3.47 Å, 2 Co at 3.58 Å and 10 La (2 at 3.59, 4 at 3.75 and 4 at 3.83 Å)", "La3": "2 Co at 2.89 Å (153° apart), 2 Mg at 3.68 Å and 10 La (4 at 3.75, 4 at 3.76 and 2 at 3.84 Å)", "Mg": "3 Mg at 3.11 Å and 9 La (3 at 3.47 and 6 at 3.68 Å) [icosahedron]", "Co": "9 La (3 at 2.89, 3 at 2.91 and 3 at 3.58 Å)"}, "lowest_mixture_of_other_formulas": [{"formula": "La4Co", "space_group": "I4_1/amd", "share_of_atoms": 0.556, "formation_energy_eV_per_atom": -0.05, "structure_is_from": "Alexandria"}, {"formula": "LaMg", "space_group": "Pm-3m", "share_of_atoms": 0.333, "formation_energy_eV_per_atom": -0.125, "structure_is_from": "the Materials Project"}, {"formula": "LaCo", "space_group": "P6_3/mmc", "share_of_atoms": 0.111, "formation_energy_eV_per_atom": -0.07, "structure_is_from": "our own calculations"}], "energy_above_that_mixture_meV_per_atom": 19}, "notes_on_the_results": {"notes": ["The relaxed crystal is itself among the listed phases, one from the Materials Project, and the Materials Project or the COD lists a sample in its space group.", "No state is clearly lower than this one, of those found from 14 collinear starts. The list's distances and energies, per magnetic atom, are from rougher runs with fewer k-points, on the structure relaxed from parallel spins. With the two compared states relaxed and with the full k-points, the lowest of them lies 1.0 meV per magnetic atom below this state, which is too little to count. The atoms that count as magnetic here are 1/4 of the Co."]}, "run_times": {"relaxation_and_ground_state": ["The learned potential PET-OMat, first guess at the structure, which DFT may not use (24 atoms): 18 s on 4 vCPUs (AMD EPYC).", "r²SCAN single point, 3 runs (24 atoms): from 34 s (4×4×4 k-mesh, light settings) to 71 s (16 k-points, spin-polarised) on 4 vCPUs (AMD EPYC), summing to 2.7 min.", "r²SCAN single point, 20 runs (spin-polarised): from 28 s (24 atoms, 4×4×4 k-mesh, light settings) to 5.5 min (24 atoms, 5×5×5 k-mesh) on 16 vCPUs, summing to 33 min.", "r²SCAN relaxation (24 atoms, 4×4×4 k-mesh, 4 steps): 21 s on 16 vCPUs (Intel Xeon).", "r²SCAN single point with band energies (24 atoms, 4×4×4 k-mesh, bands at 32 k-points): 47 s on 16 vCPUs (AMD EPYC).", "Together these used 9.3 vCPU-hours."]}}